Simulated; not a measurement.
{"formula": "C14H10N4", "space_group": "P2_1/c", "property": "effective masses", "method": {"name": "r²SCAN+rVV10 without spin–orbit coupling or phonons, as the bare bands' conductivity masses, averaged over each edge's carriers at 300 K", "program": "The DFT code and BoltzTraP2 26.3.1"}, "notes": ["A carrier's mass is the harmonic mean over directions.", "The distance to the next band is the least at one k-point, among the states within 0.1 eV of the edge.", "A density-of-states mass gives the effective density of states at 300 K, and can lie under the conductivity mass where a band isn't parabolic.", "Coordinates of k are in the reciprocal axes of the conventional cell.", "The remaining notes are on the crystal's structure and ground state.", "In a crystal of molecules, the gap in r²SCAN+rVV10 was typically 35 to 45% narrower than by G₀W₀ in our tests."], "caution": "Some of these results are doubtful; see the notes after them.", "structure": {"cell": {"a": 8.627, "b": 8.172, "c": 8.087, "beta": 107.78}, "sites": [["C", "4e", 0.0623, 0.0754, 0.1621], ["C", "4e", 0.1008, 0.5921, 0.4343], ["C", "4e", 0.1226, 0.165, 0.3335], ["C", "4e", 0.1655, 0.5185, 0.5959], ["C", "4e", 0.1811, 0.0577, 0.4829], ["C", "4e", 0.3436, 0.5377, 0.6987], ["C", "4e", 0.4349, 0.6331, 0.6099], ["H", "4e", 0.0236, 0.2382, 0.3529], ["H", "4e", 0.1795, 0.6631, 0.3802], ["H", "4e", 0.2222, 0.2489, 0.3352], ["H", "4e", 0.3589, 0.5967, 0.8246], ["H", "4e", 0.4033, 0.0818, 0.2283], ["N", "4e", 0.2275, 0.5283, 0.1012], ["N", "4e", 0.5057, 0.7093, 0.5368]], "relaxed_in": "r²SCAN+rVV10", "starting_structure": "a measured one from the Crystallography Open Database"}, "values": {"electron_mass_mₑ": 1.8, "electron_masses_by_direction_mₑ": {"along b": 1.3, "at 7° from c": 1.4, "at 7° from the normal to the bc plane": 4.6}, "electron_density_of_states_mass_mₑ": 1.8, "effective_density_of_conduction_states_at_300_K_per_cm3": 6.3e+19, "conduction_bottom_at": "Γ", "distance_to_the_next_conduction_band_eV": 0.33, "hole_mass_mₑ": 7.5, "hole_masses_by_direction_mₑ": {"along b": 5.4, "at 10° from the normal to the ab plane": 7.0, "at 10° from a": 14}, "hole_density_of_states_mass_mₑ": 5.8, "effective_density_of_valence_states_at_300_K_per_cm3": 3.5e+20, "valence_top_at": "zone-boundary point k = (0.5, 0, 0)", "distance_to_the_next_valence_band_eV": 0.0}, "ground_state": {"method": "r²SCAN+rVV10", "program": "dft", "energy_above_hull_meV_per_atom": 277, "magnetic_order": "none"}, "notes_on_the_results": {"notes": ["The remaining notes are on the crystal's structure and ground state.", "Its volume ends 5% smaller than in the measured structure from which it began. The calculation leaves out thermal and zero-point expansion."], "on_the_method": {"known_error": "We have no test on crystals of molecules or on bands as narrow as its holes', whose masses depend strongly on the functional, and whose real carriers often hop as small polarons."}}, "run_times": {"this_property": ["r²SCAN+rVV10 single point with band energies, 5 runs (56 atoms, 3×3×3 k-mesh): from 14 s (bands at 33 k-points) to 46 s (bands at 320 k-points) on 16 vCPUs, summing to 2.4 min.", "BoltzTraP2, band interpolation and Boltzmann transport (56 atoms, 6 bands, 487 irreducible k-points): 3 s on 4 vCPUs (AMD EPYC).", "Together these used 39 vCPU-minutes."]}}